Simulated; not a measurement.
{"formula": "Ca2Zn2Ga3", "space_group": "C2/m", "property": "electric field gradients and quadrupole couplings", "method": {"name": "r²SCAN", "program": "dft", "known_error": "In our tests on 74 crystals, 83 quadrupole couplings of various elements lay typically 10% from the measured ones, and within 25% four times in five, though small ones can be far off."}, "notes": ["The gradients are for atoms at rest. Vzz is the tensor's principal value of largest size. A coupling is the size of eQVzz/h, for the isotope's tabulated quadrupole moment Q (Stone, IAEA, INDC(NDS)-0833, 2021). A site's number counts its element's sites in the structure's order."], "caution": "Some of these results are doubtful; see the notes after them.", "structure": {"cell": {"a": 10.908, "b": 4.304, "c": 6.72, "beta": 116.67}, "sites": [["Ca", "4i", 0.3488, 0, 0.2262], ["Zn", "4i", 0.3519, 0, 0.7345], ["Ga", "2a", 0, 0, 0], ["Ga", "4i", 0.0913, 0, 0.4269]], "relaxed_in": "r²SCAN", "starting_structure": "a calculated one from the Alexandria database"}, "values": {"sites": {"Ca": {"Vzz_1e21_V_per_m2": 0.37, "asymmetry": 0.26, "isotope": "43Ca", "quadrupole_coupling_size_MHz": 0.366, "highest_NQR_line_MHz": 0.078}, "Zn": {"Vzz_1e21_V_per_m2": 3.02, "asymmetry": 0.94, "isotope": "67Zn", "quadrupole_coupling_size_MHz": 8.9, "highest_NQR_line_MHz": 2.38}, "Ga1": {"Vzz_1e21_V_per_m2": -3.84, "asymmetry": 0.64, "Vzz_axis": "at 47° to its shortest bond (to Ga)", "isotope": "69Ga", "quadrupole_coupling_size_MHz": 15.9, "highest_NQR_line_MHz": 8.47}, "Ga2": {"Vzz_1e21_V_per_m2": -3.89, "asymmetry": 0.35, "Vzz_axis": "along b", "isotope": "69Ga", "quadrupole_coupling_size_MHz": 16.1, "highest_NQR_line_MHz": 8.21}}}, "ground_state": {"method": "r²SCAN", "program": "dft", "energy_above_hull_meV_per_atom": 105, "magnetic_order": "none"}, "notes_on_the_results": {"notes": ["By Löwdin's projections, Ga1's p orbital along the axis of Vzz holds 0.92 electrons, and the two across it 0.93 each on average; Ga2's p orbital along the axis of Vzz holds 1.04 electrons, and the two across it 0.84 each on average. These counts move charge from anions to cations, so they compare only between sites with like neighbours, and to about 0.03 electron. In our tests an imbalance of under 0.2 electron followed the gradient poorly.", "At Ca and Zn, a coarser mesh of k-points may change the gradient by up to a quarter, or by 0.04 × 10²¹ V/m² where it is small.", "Where the asymmetry is near 1, Vzz's sign and axis say little."]}, "run_times": {"this_property": ["r²SCAN single point with electric field gradients, 2 runs (7 atoms): 16 s (1,470 k-points) and 23 s (2,800 k-points) on 16 vCPUs (AMD EPYC).", "r²SCAN single point (7 atoms, 672 k-points): 15 s on 16 vCPUs (AMD EPYC).", "Together these used 14 vCPU-minutes."]}}